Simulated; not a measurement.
{"formula": "NaSn2IBr4", "space_group": "C2/m", "property": "refractive index and optical absorption", "method": {"name": "r²SCAN+rVV10 by independent particles, moved to HSE06's gap, without excitons, local fields, phonons or spin–orbit coupling", "program": "dft", "known_error": "In our tests on 54 crystals with direct gaps over 1.2 eV, it missed the refractive index measured below the gap by 3% on average, while Abbe numbers were about a quarter too high, and absorption near the edge was often only half the measured."}, "notes": ["If p, d or f levels of I form a band edge, spin–orbit coupling mixes them, which can brighten a weak or forbidden transition, though not one that parity forbids, and can shrink the spread between polarisations.", "The onsets share the error of HSE06's gap. In our tests on 31 oxides and halides of Zn, Cd, Ga, In, Ge, Sn or Sb, HSE06's gap was nearly always narrower than the measured one, by 0.55 eV on average.", "Coordinates of k are in the reciprocal axes of the conventional cell.", "The remaining notes are on the crystal's structure and ground state.", "The gap of a halide in r²SCAN+rVV10 is typically 25 to 35% too narrow, by our tests.", "With spin–orbit coupling a gap in r²SCAN+rVV10 is usually too narrow, so it needn't be nearer the real one than the gap without."], "caution": "Some of these results are doubtful; see the notes after them.", "values": {"refractive_index_at_long_wavelengths": 2.43, "electronic_permittivity": 5.89, "refractive_index_at_589_nm": 2.64, "refractive_index_at_589_nm_by_polarisation": {"at 28° from c": 2.39, "along b": 2.7, "at 52° from a": 2.8}, "birefringence_at_long_wavelengths": 0.282, "birefringence_at_589_nm": 0.412, "abbe_number": 8.2, "onset_of_direct_absorption_at_1_per_μm_eV": 3.08, "onset_above_band_gap_eV": 0.16, "onset_of_direct_absorption_at_10_per_μm_eV": 3.33, "direct_absorption_at_589_nm_per_μm": 0, "efficiency_of_an_ideal_solar_cell_0.5_μm_thick_by_direct_absorption_percent": 4.1}, "structure": {"cell": {"a": 13.633, "b": 4.193, "c": 9.287, "beta": 114.07}, "sites": [["Na", "2a", 0, 0, 0], ["Sn", "4i", 0.1911, 0, 0.7293], ["I", "2d", 0, 0.5, 0.5], ["Br", "4i", 0.1753, 0, 0.3144], ["Br", "4i", 0.3701, 0, 0.0533]], "relaxed_in": "r²SCAN+rVV10", "starting_structure": "a calculated one from the Alexandria database"}, "ground_state": {"method": "r²SCAN+rVV10", "program": "dft", "energy_above_hull_meV_per_atom": 30, "magnetic_order": "none"}, "notes_on_the_results": {"notes": ["Every transition is moved up by 0.44 eV, which makes the least direct gap 2.93 eV, as in HSE06. That is also its band gap.", "The transition across r²SCAN+rVV10's least direct gap, at the zone-boundary point k = (0, 0, 0.5), is weak: its Kane energy 2|p|²/m is 0.99 eV, as a mean over polarisations. The first transition at that point whose mean Kane energy is 1 eV or more lies 0.72 eV higher.", "Some polarisation reaches 1 per μm at 2.97 eV, and at 3.26 eV all of them do, a spread of 0.29 eV. The first polarisation lies nearly perpendicular to the bc plane and the last along b, 90° apart.", "Up to 10 eV, the mean ε₂, smoothed by 0.1 eV, has peaks of 11 at 4.2 eV and 8.0 at 5.5 eV.", "Sunlight (AM1.5G) offers 2.3 mA/cm² above the band gap of 2.93 eV, of which a film 500 nm thick on a mirror, with no reflection at its front, absorbs 1.7. With only the radiative loss of a perfect absorber with that gap, a film's efficiency would be 4.1%.", "Spin–orbit coupling, which is left out, narrows the least direct gap by 0.17 eV, and may move the onsets by as much."]}, "run_times": {"this_property": ["HSE06 single point with band energies (8 atoms, 54 k-points, bands at 7 k-points): 19 s on 16 vCPUs (Intel Xeon).", "r²SCAN+rVV10 single point with independent-particle optics (8 atoms, 81 k-points, 84 bands, k·p interpolation between the k-points): 35 s on 4 vCPUs (Intel Xeon).", "r²SCAN+rVV10 single point with independent-particle optics (8 atoms, 81 k-points, 1 k-point for the optics, 16 empty bands): 22 s on 4 vCPUs (Intel Xeon).", "Together these used 8.9 vCPU-minutes."]}}